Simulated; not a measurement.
{"formula": "Sr2GaSiP", "space_group": "P2_1/m", "property": "point defect", "of": {"defect": "interstitial H"}, "method": {"name": "r²SCAN+rVV10 supercell at one k-point, searched from several starting structures in PBEsol, corrected for its size, and set against HSE06's band edges", "program": "VASP 6.6.1, with our DFT code for the band edges and the permittivity, and pydefect 0.10.1 for the correction", "known_error": "Hydrogen's levels were 0.07 eV from measured ones on average in eight semiconductors; formation energies were 0.5 eV off for Schottky and Frenkel pairs, nearly all in halides, and a like calculation of neutral oxygen vacancies was 0.8 eV off."}, "notes": ["Charges from +1 to −1 were calculated, in a supercell of 50 atoms whose images lie 10.9 Å apart. There, at one mean-value k-point, away from Γ, VASP relaxed twelve defect structures with PBEsol, and then, with r²SCAN+rVV10, the best at each charge that the defect held. A relaxation stops, often at its first step in the second functional, once it is predicted to gain under 4 meV more in the first or 8 meV in the second, and that gain is counted. One that runs out of steps may have up to 50 meV left. The size correction (after Kumagai and Oba) uses a static permittivity of 17 to 26 by axis.", "Only its likeliest places were calculated, so a lower one may have been missed. Only the nearest neighbours are listed, so longer bonds may be left out."], "caution": "Some of these results are doubtful; see the notes after them.", "structure": {"cell": {"a": 7.446, "b": 4.199, "c": 9.317, "beta": 107.5}, "sites": [["Sr", "2e", 0.1842, 0.25, 0.4029], ["Sr", "2e", 0.231, 0.25, 0.964], ["Ga", "2e", 0.5024, 0.25, 0.7344], ["Si", "2e", 0.68, 0.25, 0.3004], ["P", "2e", 0.823, 0.25, 0.8232]], "relaxed_in": "r²SCAN+rVV10", "starting_structure": "a calculated one from the Alexandria database"}, "values": {"host_band_gap_eV": 0.44, "stable_charges": [1, -1], "transition_levels": [{"charges": "+1/-1", "above_valence_band_eV": 0.3, "below_conduction_band_eV": 0.14}], "formation_energy_with_fermi_level_at_valence_band_top_eV": {"+1": 0.67, "-1": 1.27}, "formation_energy_with_fermi_level_in_mid_gap_eV": 0.89, "growth_for_these_energies": {"favours_the_defect": "most", "chemical_potentials_from_elements_at_0_K_eV": {"H": -1.01}, "in_equilibrium_with": ["the phases into which the crystal would decompose, in its place", "solid Sr₃P₂ from the Materials Project", "solid SrGaSi from the Materials Project", "solid Sr₂Ga₃Si from OQMD", "solid Sr₄SiP₄ from the Materials Project", "solid Sr₅P₃H (structure by analogy)"]}}, "ground_state": {"method": "r²SCAN+rVV10", "program": "our DFT code", "energy_above_hull_meV_per_atom": 102, "magnetic_order": "none"}, "notes_on_the_results": {"notes": ["Aligned by the mean electrostatic potential, HSE06's valence-band top lies 0.21 eV below r²SCAN+rVV10's, and its conduction-band bottom 0.11 eV above r²SCAN+rVV10's, whose gap is 0.12 eV with the supercell's settings. Unless it is said below, a deep level stays put while those edges move, so its depth changes by that edge's shift.", "The level (+1/−1) takes more than one electron at once (negative U), and there the charge 0 lies 0.13 eV higher by a hydrogen-like estimate.", "At a charge of +1, it has 1 Si at 1.56 Å. At a charge of −1, it has 1 Ga at 1.69 Å and 3 Sr at 2.35 to 2.56 Å.", "These energies put the crystal 102 meV per atom above its competing phases of other formulas, so it is taken as level with them, which narrows the chemical potentials' range or fixes them. From H₂ gas at 1000 K and 1 bar, whatever else that would form, H⁺ costs 0.38 eV with the Fermi level at the valence-band top.", "H₂ is taken as no richer than at 1000 K and 1 bar, and all else is at 0 K. No growth is in equilibrium with so unstable a crystal. Its own atoms' chemical potentials are on average 0.10 eV higher than those that are used, and one element's may be many times that, which would shift the formation energies, but not the levels.", "The remaining notes are on the crystal's structure and ground state.", "In r²SCAN+rVV10, a gap as narrow as this crystal's is often half the real one, or less."]}, "run_times": {"this_property": ["Our DFT code, r²SCAN single point, 2 runs (10 atoms): 6 s (36 k-points) and 14 s (144 k-points) on 4 vCPUs (AMD EPYC).", "Our DFT code, r²SCAN single point with band energies (10 atoms, 90 k-points, bands at 157 k-points): 9 s on 16 vCPUs (AMD EPYC).", "Our DFT code, r²SCAN single point with band energies, 2 runs (10 atoms): 15 s (90 k-points, bands at 35 k-points) and 36 s (72 k-points, bands at 4 k-points) on 4 vCPUs.", "Our DFT code, HSE06 single point with band energies, 4 runs (10 atoms, 70 k-points): from 1.9 min (bands at 4 k-points) to 9.0 min (bands at 8 k-points) on 16 vCPUs, summing to 18 min.", "Our DFT code, r²SCAN DFPT Γ-point phonons, permittivity and Born charges with their ground state (10 atoms, 144 k-points, further k-points of its own for the field's response): 3.4 min on 16 vCPUs (AMD EPYC).", "pydefect, finite-size charge corrections, 12 runs: 2 s each on 4 vCPUs (AMD EPYC), summing to 24 s.", "Its runs, timed or not, include those on the perfect crystal, and any on an element, but not those behind its hull of competing phases."]}}